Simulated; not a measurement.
{"formula": "Mn3Al2Si3O12", "space_group": "Ia-3d", "property": "relaxed structure and ground state", "method": {"name": "vdW-DF-cx", "program": "VASP 6.6.1", "in_general": "The crystal is relaxed with density functional theory in VASP, a plane-wave PAW code, using vdW-DF-cx, a nonlocal van der Waals functional, with spin. DFT starts from a learned potential's guess (PET-MAD or PET-OMat) where that lies near the starting structure, and from the starting structure too where the guess goes far. A few collinear magnetic orders are tried wherever a moment survives, and the relaxation keeps the starting symmetry unless such an order lowers it. All this is at 0 K, for perfectly ordered crystals, without zero-point energy, spin–orbit coupling or a Hubbard U. VASP gives the energies, forces and stresses, and our own optimiser moves the atoms and the cell, with the stress corrected for the finite cutoff.", "caveats": ["This functional's exchange is a GGA's, which makes a magnetic insulator's gap far too narrow, or closes it. In our test rev-vdW-DF2 gave NiCl₂ 1.0 eV, where HSE06 gave 4.2."]}, "notes": ["This functional's exchange is a GGA's, which makes a magnetic insulator's gap far too narrow, or closes it. In our test rev-vdW-DF2 gave NiCl₂ 1.0 eV, where HSE06 gave 4.2."], "caution": "Some of these results are doubtful; see the notes after them.", "values": {"volume_Å3_per_atom": 9.85, "density_g_per_cm3": 4.17, "formation_energy_eV_per_atom": -2.52, "band_gap_eV": 2.54, "least_direct_gap_eV": 2.54, "magnetic_order": "antiferromagnetic", "net_spin_moment_μB_per_formula_unit": 0.0, "largest_atomic_spin_moment_μB": 4.24}, "structure": {"cell": {"a": 11.636}, "sites": [["Mn", "24c", 0.125, 0, 0.25], ["Al", "16a", 0, 0, 0], ["Si", "24d", 0.375, 0, 0.25], ["O", "96h", 0.0345, 0.0487, 0.6522]], "relaxed_in": "vdW-DF-cx", "starting_structure": "a measured one from the Crystallography Open Database", "before_relaxation": {"space_group": "Ia-3d", "cell": {"a": 11.615}, "sites": [["Mn", "24c", 0.125, 0, 0.25], ["Al", "16a", 0, 0, 0], ["Si", "24d", 0.375, 0, 0.25], ["O", "96h", 0.0348, 0.0479, 0.6523]]}}, "measured": ["Measured at 298 K: a = 11.615 Å (Rodehorst et al., American Mineralogist 87, 542, 2002; COD 9002692). The relaxed volume is 0.5% larger. In the measured cell, the relaxed fractional coordinates put every atom within 0.01 Å of its measured place."], "notes_on_the_results": {"notes": ["Relaxed Mn₃Al₂Si₃O₁₂: space group Ia-3d, 80 atoms in the primitive cell, 9.85 Å³ per atom, 4.17 g/cm³", "Neighbours: Mn has 8 O (4 at 2.25 and 4 at 2.40 Å). Al has 6 O at 1.90 Å [AlO₆ octahedron]. Si has 4 O at 1.65 Å [SiO₄ tetrahedron, angles 101 to 114°]. O has 1 Si at 1.65 Å, 1 Al at 1.90 Å (Si–O–Al 132°) and 2 Mn at 2.25 and 2.40 Å. The shortest Mn–Si distance is 2.91 Å, Mn–Al 3.25 Å, Al–Si 3.25 Å, Mn–Mn 3.56 Å and Si–Si 3.56 Å.", "Formation energy: −2.520 eV per atom, from antiferromagnetic fcc Mn (space group Fm-3m, not its usual form), fcc Al (space group Fm-3m), Si (space group Fd-3m) and O₂ molecules.", "Magnetism: antiferromagnetic, with no net moment. Spins are opposed in 2/3 of the Mn–Mn pairs at 3.56 Å. The moments within atomic spheres, whose radii are about 0.4 of each atom's shortest bond and so grow with it, are Mn ±4.24; O ±0.04 and 0.00 μB. A doubled cell would be over our limit of 80 atoms, so spins that are one cell apart were parallel in every start.", "This is the lowest state found from seven collinear starts. On the structure relaxed from parallel spins, rougher runs with fewer k-points give the states these energies in meV per Mn, by the share of Mn–Mn pairs that are opposed: this order (2/3 at 3.56 Å, 1/3 at 5.44 Å and 2/3 at 5.82 Å), −13.5; 2/3 at 3.56 Å, 1/3 at 5.44 Å and all at 5.82 Å, −13.5; half at 3.56 Å, half at 5.44 Å and none at 5.82 Å, −11.3; 2/3 at 3.56 Å, 2/3 at 5.44 Å and none at 5.82 Å, −11.1; parallel, 0. With the full k-points, and relaxed only where that promised a gain, this state lies 13.6 meV per Mn below parallel spins. Relaxing this order promised next to no gain, so its structure is the one to which the parallel start relaxed. The list leaves out further states, from −8.4 up.", "By our own fit to the orders' energies, the Mn–Mn pairs at 3.56 Å favour opposed spins, yet this order has 1/3 of them parallel. So a non-collinear order, which this search leaves out, may be lower.", "Band gap (vdW-DF-cx): 2.54 eV, direct, at N."], "on_the_method": {"caveats": ["By our own fit to the orders' energies, the Mn–Mn pairs at 3.56 Å favour opposed spins, yet this order has 1/3 of them parallel. So a non-collinear order, which this search leaves out, may be lower."]}}, "run_times": {"this_calculation": ["The learned potential PET-OMat, first guess at the structure, which DFT may not use (80 atoms): 19 s on 4 vCPUs (Intel Xeon).", "VASP, vdW-DF-cx single point, 11 runs (80 atoms, spin-polarised): from 5.8 min (2×2×2 k-mesh, light settings) to 22 min (3×3×3 k-mesh) on 32 vCPUs, summing to 1.9 h.", "The learned potential PET-OMat, finite-difference Hessian to precondition DFT's relaxation (80 atoms): 11 s on 4 vCPUs (AMD EPYC).", "VASP, vdW-DF-cx relaxation (80 atoms, 2×2×2 k-mesh, spin-polarised, 3 steps): 24 min on 32 vCPUs (AMD EPYC).", "VASP, vdW-DF-cx single point with band energies (80 atoms, 3×3×3 k-mesh, bands at 40 k-points, spin-polarised): 1.9 h on 32 vCPUs (AMD EPYC).", "Together these used 135 vCPU-hours."]}}